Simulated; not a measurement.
{"formula": "Fr2Ba2(CO3)3", "space_group": "I2_13", "property": "electric field gradients and quadrupole couplings", "method": {"name": "r²SCAN", "program": "dft", "known_error": "In our tests on 74 crystals, 83 quadrupole couplings of various elements lay typically 10% from the measured ones, and within 25% four times in five, though small ones can be far off."}, "notes": ["The gradients are for atoms at rest. Vzz is the tensor's principal value of largest size. A coupling is the size of eQVzz/h, for the isotope's tabulated quadrupole moment Q (Stone, IAEA, INDC(NDS)-0833, 2021). A site's number counts its element's sites in the structure's order.", "We haven't compared a gradient at Fr with measurement, so the known error doesn't cover it.", "The values leave out spin–orbit coupling.", "The remaining notes are on the crystal's structure and ground state.", "Nearly all the compounds of Fr from which the hull is built are copies of like elements' compounds, so a missing competing phase is likelier than usual.", "The gap in r²SCAN is typically 20 to 30% too narrow, by our tests."], "caution": "Some of these results are doubtful; see the notes after them.", "values": {"sites": {"Fr": {"Vzz_1e21_V_per_m2": -8.43, "asymmetry": 0.0}, "Ba": {"Vzz_1e21_V_per_m2": 9.25, "asymmetry": 0.0, "isotope": "137Ba", "quadrupole_coupling_size_MHz": 52.8, "highest_NQR_line_MHz": 26.4}, "C": {"Vzz_1e21_V_per_m2": 2.96, "asymmetry": 0.02}, "O1": {"Vzz_1e21_V_per_m2": -11.5, "asymmetry": 0.99, "isotope": "17O", "quadrupole_coupling_size_MHz": 7.14, "highest_NQR_line_MHz": 1.89}, "O2": {"Vzz_1e21_V_per_m2": -12.2, "asymmetry": 0.93, "Vzz_axis": "at 90° to its shortest bond (to C)", "isotope": "17O", "quadrupole_coupling_size_MHz": 7.53, "highest_NQR_line_MHz": 2.02}}}, "structure": {"cell": {"a": 10.457}, "sites": [["Fr", "8a", 0.0572, 0.0572, 0.0572], ["Ba", "8a", 0.2919, 0.2919, 0.2919], ["C", "12b", 0.4092, 0, 0.25], ["O", "12b", 0.2852, 0, 0.25], ["O", "24c", 0.0299, 0.1066, 0.7577]], "relaxed_in": "r²SCAN", "starting_structure": "a guess, made by putting other elements into another crystal's structure, with its cell estimated from like compounds, by learned potentials and a fit to DFT's volumes"}, "ground_state": {"method": "r²SCAN", "program": "dft", "energy_above_hull_meV_per_atom": 0, "magnetic_order": "none"}, "notes_on_the_results": {"notes": ["By Löwdin's projections, O1's p orbital along the axis of Vzz holds 1.82 electrons, and the two across it 1.56 each on average; O2's p orbital along the axis of Vzz holds 1.81 electrons, and the two across it 1.54 each on average. These counts move charge from anions to cations, so they compare only between sites with like neighbours, and to about 0.03 electron. In our tests such counts followed large changes of a gradient, but not always those of about 10%.", "Where the asymmetry is near 1, Vzz's sign and axis say little."]}, "run_times": {"this_property": ["r²SCAN single point with electric field gradients (32 atoms, 4×4×4 k-mesh): 51 s on 4 vCPUs (Intel Xeon).", "r²SCAN single point (32 atoms, 4×4×4 k-mesh): 68 s on 4 vCPUs (Intel Xeon).", "Together these used 7.9 vCPU-minutes."]}}